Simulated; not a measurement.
{"formula": "AgGaO2", "space_group": "I-42d", "property": "electronic permittivity and Born charges", "method": {"name": "HSE06 perturbation theory, with the ions held, on the structure from r²SCAN", "program": "dft", "known_error": "In our tests of HSE06 on 19 crystals without moments, the electronic permittivity was typically 2% from the measured one, and at worst 35% too low."}, "notes": ["The indices and the reflectance, at normal incidence, hold well below the gap and above the vibrations, and the polarisability is by Clausius and Mossotti's relation. A single permittivity is a mean over directions, and the single index and the reflectance follow from the mean electronic permittivity. The principal indices are listed lowest first, and the birefringence is their spread.", "Tensors have x along a and y in the plane of a and b, and a Born tensor is that of the atom at its site's listed position, with a row for each direction of the field.", "The structure's stability wasn't tested in HSE06.", "The remaining notes are on the crystal's structure and ground state.", "r²SCAN puts Cu's and Ag's filled d levels too high, so such a compound's gap is typically 0.8 to 1.5 eV too narrow, and can close."], "caution": "Some of these results are doubtful; see the notes after them.", "values": {"electronic_permittivity": 4.03, "refractive_index": 2.01, "principal_refractive_indices": [1.98, 2.023, 2.023], "birefringence": 0.043, "reflectance_below_the_gap": 0.112, "electronic_polarisability_Å3_per_formula_unit": 6.49, "electronic_permittivity_tensor": [[4.09, 0, 0], [0, 4.09, 0], [0, 0, 3.92]], "born_charges_e": [{"site": "Ag", "mean": 1.33, "tensor": [[1.44, 0.02, 0], [-0.02, 1.44, 0], [0, 0, 1.11]]}, {"site": "Ga", "mean": 2.88, "tensor": [[2.88, -0.04, 0], [0.04, 2.88, 0], [0, 0, 2.89]]}, {"site": "O", "mean": -2.11, "tensor": [[-2.0, 0, 0], [0, -2.32, 0.41], [0, 0.35, -2.0]]}]}, "structure": {"cell": {"a": 5.113, "c": 8.275}, "sites": [["Ag", "4a", 0, 0, 0], ["Ga", "4b", 0, 0, 0.5], ["O", "8d", 0.3373, 0.25, 0.125]], "relaxed_in": "r²SCAN", "starting_structure": "a calculated one from the Open Quantum Materials Database"}, "ground_state": {"method": "r²SCAN", "program": "dft", "energy_above_hull_meV_per_atom": 88, "magnetic_order": "none"}, "notes_on_the_results": {"notes": ["Those differ slightly, which adds to the error of any difference between the runs, and can by itself fail a check.", "The field's first k-mesh was too coarse, so HSE06's response is from a finer one.", "Where the gap without exact exchange is narrow or closed, as it is here, HSE06's electronic permittivity can be far off.", "The remaining notes are on the crystal's structure and ground state.", "The crystal lies 88 meV per atom above another structure of this formula, one from the Materials Project in space group P6_3/mmc."]}, "run_times": {"this_property": ["HSE06 single point (8 atoms, 75 k-points): 14 s on 16 vCPUs (Intel Xeon).", "HSE06 DFPT permittivity and Born charges with their ground state (8 atoms, 75 k-points): 10 min on 16 vCPUs (Intel Xeon).", "HSE06 DFPT permittivity and Born charges with their ground state (8 atoms, 7×7×7 k-mesh, further k-points of its own for the field's response): 2.0 min on 32 vCPUs (Intel Xeon).", "Together these used 3.8 vCPU-hours."]}}